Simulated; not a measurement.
{"formula": "CsEr2Cu3Se5", "space_group": "Cmcm", "property": "elastic stiffness", "method": {"name": "r²SCAN, from the stresses under small strains with the atoms relaxed, at 0 K", "program": "our DFT code", "known_error": "In our tests of r²SCAN on semiconductors and insulators without moments, the bulk modulus was typically 6% from the measured one (167 crystals), and the shear modulus 4%, mostly too high (57)."}, "notes": ["The remaining notes are on the crystal's structure and ground state.", "Er is calculated as trivalent, with its 4f electrons held in the core, so their moment and levels are left out. Its PAW file is pslibrary's, regenerated with an added f projector that was set by agreement with VASP.", "r²SCAN puts Cu's and Ag's filled d levels too high, so such a compound's gap is typically 0.6 to 1.1 eV too narrow, and can close."], "caution": "Some of these results are doubtful; see the notes after them.", "structure": {"cell": {"a": 4.09, "b": 14.577, "c": 17.254}, "sites": [["Cs", "4c", 0, 0.0609, 0.25], ["Er", "8f", 0, 0.1932, 0.5919], ["Cu", "4c", 0, 0.344, 0.25], ["Cu", "8f", 0, 0.4184, 0.5316], ["Se", "4c", 0, 0.7628, 0.25], ["Se", "8f", 0, 0.1683, 0.0689], ["Se", "8f", 0, 0.4372, 0.1121]], "relaxed_in": "r²SCAN", "starting_structure": "a measured one from the Crystallography Open Database"}, "values": {"bulk_modulus_GPa": null, "shear_modulus_GPa": null, "young_modulus_GPa": null, "poisson_ratio": null, "elastically_stable": null, "elastic_constants_GPa": null, "density_g_per_cm3": 6.8}, "ground_state": {"method": "r²SCAN", "program": "our DFT code", "energy_above_hull_meV_per_atom": 6, "magnetic_order_without_4f_moments": "none"}, "notes_on_the_results": {"notes": ["A strain of about 1% moves atoms by up to 0.40 Å, too far for the stresses to be taken as linear in it, so there are no reliable elastic constants. The crystal is very soft along that motion, or unstable. Atoms of the site Cu1, counting that element's sites in the structure's order, move furthest, one of them roughly along c, under the strain ε₁ = +1%, ε₄ = +1.5% (x along a and y in the plane of a and b).", "A linear fit to the stresses all the same gives, in GPa, C₁₁ = 111, C₁₂ = 40.9, C₁₃ = 12.9, C₂₂ = 87.4, C₂₃ = 27.4, C₃₃ = 99.0, C₄₄ = 10.2, C₅₅ = 25.8, C₆₆ = 33.1 (atoms relaxed under strains of about 1%, x along a and y in the plane of a and b). Hill's mean of those gives a bulk modulus of 50.9 GPa and a shear modulus of 25.1 GPa. These numbers may be far off, and don't count as results."]}, "run_times": {"this_property": ["Our DFT code, r²SCAN relaxation in a fixed cell for the elastic constants, 6 runs (22 atoms, 48 k-points): from 34 s (5 steps) to 1.9 min (8 steps) on 16 vCPUs, summing to 6.7 min."]}}